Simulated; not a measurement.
{"formula": "ErAgPb", "space_group": "P-62m", "property": "Seebeck coefficient against doping and temperature", "of": {"carriers": "electrons"}, "method": {"name": "Boltzmann equation at a constant relaxation time, on HSE06's bands without spin–orbit coupling, as our own script fitted them to its levels and r²SCAN's", "program": "Our DFT code and BoltzTraP2 26.3.1", "known_error": "In our tests on five undoped semimetals at 300 K, it had the wrong sign in two, and missed the measured coefficients by 8 to 79 μV/K, while it gave another, Fe₂VAl, a false gap of about 1 eV. In later tests with our DFT code on ScAs and WSi₂, whose bands overlap by over 1 eV, it had the right signs, and missed their small coefficients by up to 7 μV/K. Our only test on a doped crystal whose bands overlap by over 0.1 eV in r²SCAN was Cu₃SbSe₄, which is really a semiconductor, and there it missed measured coefficients by up to 370 μV/K. Those tests were with spin–orbit coupling."}, "notes": ["BoltzTraP2 interpolated the bands from 497 k-points that symmetry leaves distinct, and misses further points near the edges by about 1 meV.", "Each mass is that of one parabolic band with as many electrons and the same conductivity or Seebeck coefficient. Those are of the electrons alone, and count the undoped crystal's own among them.", "The values without an axis are for grains of all orientations side by side.", "While one sign of carrier conducts, the coefficient depends on how the relaxation time changes with energy, and not on its length. The second set of values has scattering in proportion to the density of states, which in doped crystals missed measurements by more, nearly always falling short, and sometimes had the wrong sign. Among undoped semimetals it had the measured sign in CoSi, NbP, NbAs, TaAs and ScAs, but on r²SCAN's bands not in Fe₂VAl.", "Doping only moves the Fermi level in the static crystal's bands, which is crude at 10²¹ per cm³. Phonon drag and polarons are left out, and whether the crystal can be so doped or so heated isn't calculated.", "The remaining notes are on the crystal's structure and ground state.", "A real form can lie above another if it is made at high pressure or temperature. DFT can also misrank two forms, as r²SCAN puts rutile above anatase, and hcp Co above bcc.", "Er is calculated as trivalent, with its 4f electrons held in the core, so their moment and levels are left out. Its PAW file is pslibrary's, regenerated with an added f projector that was set by agreement with VASP.", "The ground state's values with spin–orbit coupling are our DFT code's without it, plus the changes that VASP finds in r²SCAN, since our DFT code can't add it with our PAW files that hold 4f electrons in the core."], "caution": "Some of these results are doubtful; see the notes after them.", "values": {"net_doping_per_cm3": [1e+18, 1e+19, 1e+20, 1e+21], "seebeck_coefficient_microvolt_per_K": {"300 K": [-11, -11, -12, -4], "600 K": [-12, -12, -15, -14], "900 K": [-4, -5, -9, -22]}, "seebeck_coefficient_with_scattering_by_density_of_states_microvolt_per_K": {"300 K": [-10, -10, -11, -7], "600 K": [-13, -14, -15, -6], "900 K": [-11, -11, -12, -4]}, "seebeck_coefficient_by_axis_microvolt_per_K": {"a": {"300 K": [-1, -1, 0, 11], "600 K": [8, 8, 8, 0], "900 K": [23, 23, 20, -11]}, "c": {"300 K": [-20, -20, -22, -9], "600 K": [-27, -28, -31, -20], "900 K": [-24, -24, -28, -27]}}, "conductivity_over_relaxation_time_1e18_per_ohm_m_s": {"300 K": [47, 47, 48, 61], "600 K": [48, 48, 49, 62], "900 K": [51, 51, 52, 62]}, "conductivity_over_relaxation_time_by_axis_1e18_per_ohm_m_s": {"a": {"300 K": [31, 31, 31, 24], "600 K": [31, 31, 31, 26], "900 K": [32, 32, 31, 28]}, "c": {"300 K": [78, 78, 83, 140], "600 K": [83, 83, 87, 130], "900 K": [90, 90, 93, 130]}}, "undoped_seebeck_coefficient_microvolt_per_K": {"300 K": -11, "600 K": -12, "900 K": -4}, "undoped_seebeck_coefficient_with_scattering_by_density_of_states_microvolt_per_K": {"300 K": -10, "600 K": -13, "900 K": -11}, "undoped_seebeck_coefficient_by_axis_microvolt_per_K": {"a": {"300 K": -1, "600 K": 8, "900 K": 23}, "c": {"300 K": -20, "600 K": -27, "900 K": -24}}, "undoped_conductivity_over_relaxation_time_1e18_per_ohm_m_s": {"300 K": 46, "600 K": 48, "900 K": 51}, "undoped_conductivity_over_relaxation_time_by_axis_1e18_per_ohm_m_s": {"a": {"300 K": 31, "600 K": 31, "900 K": 32}, "c": {"300 K": 78, "600 K": 83, "900 K": 90}}, "undoped_carriers_of_each_sign_per_cm3": {"300 K": 2.3e+20, "600 K": 2.7e+20, "900 K": 3.3e+20}, "fermi_level_above_the_conduction_band_bottom_eV": {"300 K": [0.16, 0.16, 0.19, 0.39], "600 K": [0.16, 0.16, 0.18, 0.39], "900 K": [0.16, 0.16, 0.18, 0.38]}, "conductivity_mass_in_electron_masses": {"300 K": [0.23, 0.24, 0.25, 0.5], "600 K": [0.27, 0.27, 0.29, 0.5], "900 K": [0.32, 0.33, 0.34, 0.53]}, "seebeck_mass_in_electron_masses": {"300 K": [0.61, 0.61, 0.6, 0.3], "600 K": [0.6, 0.6, 0.59, 0.43], "900 K": [0.59, 0.59, 0.58, 0.49]}, "highest_power_factor_over_relaxation_time_1e10_W_per_m_K2_s": {"300 K": 0.84, "600 K": 1.5, "900 K": 3.1}, "doping_at_that_power_factor_per_cm3": {"300 K": 2e+20, "600 K": 3e+20, "900 K": 1e+21}, "seebeck_coefficient_at_that_power_factor_microvolt_per_K": {"300 K": -13, "600 K": -17, "900 K": -22}, "overlap_of_these_bands_eV": 0.48}, "structure": {"cell": {"a": 7.456, "c": 4.486}, "sites": [["Er", "3f", 0.4267, 0, 0], ["Ag", "3g", 0.7527, 0, 0.5], ["Pb", "1a", 0, 0, 0], ["Pb", "2d", "1/3", "2/3", 0.5]], "relaxed_in": "r²SCAN", "starting_structure": "a calculated one from the Materials Project"}, "ground_state": {"method": "r²SCAN", "program": "our DFT code", "energy_above_hull_meV_per_atom": 23, "magnetic_order_without_4f_moments": "none"}, "notes_on_the_results": {"notes": ["The bands are r²SCAN's, corrected by a fit to HSE06's own levels at 53 k-points. Near the edges the fit misses a point that is left out of it by about 11 meV, on average.", "The bands have an overlap of 0.48 eV, against an overlap of 0.45 eV in r²SCAN. A narrow gap or an overlap can change much with the method, and these results with it. The 4f electrons of Er are held in the core. That leaves out their moments, which would scatter the carriers, and their levels, which may lie in the gap and trap them.", "Within 0.3 eV of their bottom, the conduction bands have minima at a point near k = (0.2, 0.18, 0) (6 valleys). Here k is in the reciprocal axes of the conventional cell. Valleys with a barrier of under 15 meV between them count as one.", "These bands leave out spin–orbit coupling, which our DFT code can't give with the PAW files that we made to hold 4f in the core. It would change the coefficient wherever it splits or moves a band's edge. In VASP's r²SCAN, the bands have an overlap of 0.62 eV with it, and an overlap of 0.42 eV without.", "If the real crystal has a gap, even HSE06 may leave it too narrow or closed, since the structure was relaxed without one, which can move the bonds that set it.", "The undoped crystal's own electrons and holes change the coefficient by 10 μV/K or more up to 10²⁰ per cm³ at 300 K, up to 10²¹ at 600 K and up to 10²¹ at 900 K, and the second set's often at heavier doping and lower temperature too. Those values hang on the overlap, and on giving electrons and holes the same relaxation time.", "The undoped values hang on the overlap, and the coefficient above all on the assumption that electrons and holes have the same relaxation time.", "The highest power factor is sought among the dopings of 10¹⁷ to 10²¹ per cm³ that give the coefficient the carriers' own sign, and leave the Fermi level within 0.5 eV of the overlap. At 900 K it is still rising at one of those limits. At 300, 600 and 900 K its coefficient is under 100 μV/K in size, so the carriers' own conduction of heat would leave a poor thermoelectric.", "The remaining notes are on the crystal's structure and ground state.", "The crystal lies 23 meV per atom above another structure of this formula, one built by analogy with a form of HoAgPb, in space group P6_3mc."]}, "run_times": {"this_property": ["Our DFT code, r²SCAN single point with band energies, 5 runs (9 atoms, 324 k-points): from 27 s (bands at 25 k-points) to 65 s (bands at 82 k-points) on 4 vCPUs (Intel Xeon), summing to 3.4 min.", "Our DFT code, r²SCAN single point with band energies, 2 runs (9 atoms, 324 k-points): 20 s (bands at 170 k-points) and 25 s (bands at 166 k-points) on 16 vCPUs (Intel Xeon).", "Gaussian-process model of a hybrid's correction to the bands, 4 runs: 1 to 2 s each on 4 vCPUs (AMD EPYC), summing to 5 s.", "Our DFT code, HSE06 single point with band energies, 3 runs (9 atoms, 45 k-points, light settings): from 2.4 min to 3.9 min (both of those: bands at 13 k-points) on 16 vCPUs (Intel Xeon), summing to 10 min.", "BoltzTraP2, band interpolation and Boltzmann transport (9 atoms, 11 bands, 497 irreducible k-points): 21 s on 4 vCPUs (AMD EPYC).", "BoltzTraP2, band interpolation and search for valleys (9 atoms, 11 bands, 497 irreducible k-points): 15 s on 4 vCPUs (AMD EPYC).", "Together these used 3.2 vCPU-hours."]}}